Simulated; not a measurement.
{"formula": "Cu2ZnO4", "space_group": "R3m", "property": "relaxed structure and formation energy", "method": {"name": "r²SCAN", "program": "dft", "known_error": "On oxides and halides in our tests, it missed measured formation enthalpies by 0.07 eV per atom and volumes by 1% on average. Its competing phases and elements may have used any of our builds. Put on one zero, their energies agreed within 0.13 meV per atom in nine of ten, but about one magnetic run in fifty ended in another state."}, "notes": ["A learned potential took the relaxation's first steps, and DFT finished it. No distortion of lower symmetry was looked for, except any that an order of spins or orbitals brings, so the crystal may be unstable against one.", "The hull is built from a list of measured and predicted phases of these elements, in the same method. Most of those were relaxed by a learned potential and then loosely by DFT, which in a few left the potential's cell as it was.", "In our tests the cohesive energies of 22 transition metals missed by 0.4 eV per atom on average, and a compound carries its elements' errors in proportion.", "The states at the Fermi level are averaged over about 0.1 eV.", "A label such as Cu1 counts that element's sites, in the structure's order.", "The formation energy is relative to fcc Cu, hcp Zn and O₂ molecules.", "Without a U, r²SCAN can turn an insulating oxide or halide with moments into a metal.", "r²SCAN can give a metal moments that are too large, or that the real one lacks, and can choose the wrong order."], "values": {"formation_energy_eV_per_atom": -0.846, "energy_above_hull_meV_per_atom": 85, "cohesive_energy_eV_per_atom": 3.79, "band_gap_eV": 0.0, "states_at_fermi_level_per_eV_per_atom": 0.43, "unenhanced_sommerfeld_coefficient_mJ_per_K2_per_mol_of_atoms": 1.01, "density_g_per_cm3": 6.0, "volume_Å3_per_atom": 10.14, "magnetic_order": "antiferromagnetic", "kind_of_order_is_decided_in_this_method": true, "net_moment_μB_per_formula_unit": 0.0, "dimensions_of_bonding": 3, "is_polar": true, "nearest_neighbours_Å": {"Cu–O": 1.91, "Zn–O": 1.93}, "neighbours": {"Cu1": "4 O (3 at 1.91 and 1 at 1.97 Å) [CuO₄ tetrahedron]", "Cu2": "6 O (2 at 1.96 and 4 at 1.99 Å) [CuO₆ octahedron, angles 85 to 95°]", "Zn1": "6 O (3 at 2.02 and 3 at 2.04 Å) [ZnO₆ octahedron, angles 84 to 96°]", "Zn2": "4 O (3 at 1.93 and 1 at 1.98 Å) [ZnO₄ tetrahedron]", "O1": "4 Cu (1 at 1.97 and 3 at 1.99 Å)", "O2": "1 Zn at 1.98 Å and 3 Cu at 1.99 Å", "O3": "2 Zn at 1.93 and 2.02 Å and 2 Cu at 1.96 Å", "O4": "3 Cu (1 at 1.91 and 2 at 1.99 Å) and 1 Zn at 2.04 Å"}, "shortest_distances_of_other_pairs_Å": {"Cu–Cu": 2.9, "Cu–Zn": 2.92, "Zn–Zn": 3.42}, "lowest_mixture_of_other_formulas": [{"formula": "Cu3O4", "space_group": "P2_1/c", "share_of_atoms": 0.667, "formation_energy_eV_per_atom": -0.668, "structure_is_by_analogy": true}, {"formula": "ZnO", "space_group": "P6_3mc", "share_of_atoms": 0.286, "formation_energy_eV_per_atom": -1.636, "structure_is_from": "the Materials Project"}, {"formula": "O2", "space_group": "C2/m", "share_of_atoms": 0.048, "formation_energy_eV_per_atom": -0.028, "structure_is_from": "the Materials Project"}], "energy_above_that_mixture_meV_per_atom": 69}, "structure": {"cell": {"a": 5.829, "c": 14.469}, "sites": [["Cu", "3a", 0, 0, 0], ["Cu", "9b", 0.1672, 0.8328, 0.2093], ["Zn", "3a", 0, 0, 0.3772], ["Zn", "3a", 0, 0, 0.7535], ["O", "3a", 0, 0, 0.136], ["O", "3a", 0, 0, 0.6165], ["O", "9b", 0.1544, 0.8456, 0.4664], ["O", "9b", 0.1773, 0.8227, 0.9539]], "relaxed_in": "r²SCAN", "before_relaxation": {"source": "a calculated one from the Materials Project", "space_group": "R3m", "cell": {"a": 5.936, "c": 14.574}, "sites": [["Cu", "3a", 0, 0, 0], ["Cu", "9b", 0.1665, 0.8335, 0.2121], ["Zn", "3a", 0, 0, 0.3783], ["Zn", "3a", 0, 0, 0.7612], ["O", "3a", 0, 0, 0.1291], ["O", "3a", 0, 0, 0.6263], ["O", "9b", 0.1518, 0.8482, 0.4729], ["O", "9b", 0.1788, 0.8212, 0.9498]]}}, "notes_on_the_results": {"notes": ["Through its 4 O, Cu1 shares corners with 9 Cu (Cu–O–Cu 122 to 123°) and 3 Zn. Through its 6 O, Cu2 shares edges with 4 Cu and 2 Zn, and corners with 3 Cu (Cu–O–Cu 122 to 123°) and 3 Zn. Through its 6 O, Zn1 shares edges with 6 Cu, and corners with 3 Cu and 3 Zn (Zn–O–Zn 120°). Through its 4 O, Zn2 shares corners with 9 Cu and 3 Zn (Zn–O–Zn 120°).", "The crystal lies 85 meV per atom above another structure of this formula, one from the Materials Project in space group Fd-3m. That structure has a formation energy of −0.931 eV per atom and 10.1 Å³ per atom, and is listed with 14 atoms in its primitive cell. On its own mesh of k-points, that structure's gap is 0.3 eV in r²SCAN (a full calculation may find another magnetic order, and a gap that differs by about 1 eV)."]}, "run_times": {"relaxation_and_ground_state": ["The learned potential PET-MAD, first guess at the structure, which DFT may not use (14 atoms): 11 s on 4 vCPUs (Intel Xeon).", "r²SCAN single point (14 atoms, 4×4×4 k-mesh, spin-polarised): 2.3 min on 4 vCPUs (AMD EPYC).", "r²SCAN relaxation, 2 runs (spin-polarised): 23 s (14 atoms, 7×7×7 k-mesh, 7 steps) and 44 s (28 atoms, 196 k-points, 5 steps) on 16 vCPUs (Intel Xeon).", "r²SCAN single point, 3 runs (14 atoms, 6×6×6 k-mesh, light settings): from 10 s to 21 s (spin-polarised) on 4 vCPUs (AMD EPYC), summing to 51 s.", "r²SCAN single point, 10 runs (spin-polarised): from 11 s to 38 s (both of those: 28 atoms, 108 k-points, light settings) on 16 vCPUs (AMD EPYC), summing to 3.4 min.", "r²SCAN single point with band energies (28 atoms, 392 k-points, bands at 98 k-points, spin-polarised): 60 s on 16 vCPUs (AMD EPYC).", "Together these used 1.7 vCPU-hours."]}}